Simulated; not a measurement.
{"formula": "Sr2PdAs3", "space_group": "Fmmm", "property": "orbital make-up of the electronic states", "method": {"name": "r²SCAN+rVV10, with Löwdin's projections of the states", "program": "our DFT code", "known_error": "In our tests on 61 crystals, our DFT code and VASP agreed within 0.05 eV on a centre and 1 point on a share nine times in ten, but another choice of orbitals often changes a share by 10 to 60% of itself, and typically moves a centre by 0.1 eV, or by 0.3 for an early metal's d and 0.7 for a metal's p."}, "notes": ["Our DFT code projects the states on free atoms' orbitals, made orthogonal by Löwdin's method, and our own script averages over energy, so counts and shares are approximate.", "A shell's centre is the mean energy of the middle 80% of its filled states, over all its element's atoms, and its marks are the means around their 10% and 90% points. Its count includes its share of the bonds, so a formally empty shell has one too.", "Energies are from the Fermi level, and states are counted down to −12 eV, or −17 for As 4s and As 4p. A shell may have gaps between its marks, so its centre is a mean and needn't be a level. Weight in a distant band can pull a mark far out, and the centre too.", "Densities of states are of both spins, and are converged to about 5%, except beside narrow peaks and in dips. Those at the Fermi level are averaged over about 0.1 eV, so beside a steep edge they take in its tail.", "The rest of the states lies in shells that aren't named, such as most elements' outer s, or in no orbital, as between the atoms. Most metals' empty p shells aren't projected on, so their neighbours' counts and shares take in part of that weight.", "The empty d shell of Sr is projected on for the shares, and not for the counts.", "The d shell of Sr is wide enough to take in part of the neighbours' states, so its weight at the Fermi level can be too high."], "values": {"filled_shells": {"Pd 4d": {"electrons_per_atom": 9.4, "centre_eV": -3.16, "lower_mark_eV": -4.6, "upper_mark_eV": -1.6}, "As 4s": {"electrons_per_atom": 1.7, "centre_eV": -11.06, "lower_mark_eV": -13.0, "upper_mark_eV": -6.0}, "As 4p": {"electrons_per_atom": 4.0, "centre_eV": -3.09, "lower_mark_eV": -6.1, "upper_mark_eV": -0.7}}, "states_at_the_fermi_level_per_eV_per_atom": 0.41, "mean_states_per_eV_per_atom_in_ranges_from_the_fermi_level": {"−1.5 to 0 eV": 0.5, "−0.3 to 0 eV": 0.34, "0 to 0.3 eV": 0.34, "0 to 1.5 eV": 0.27}, "shares_at_the_fermi_level_percent": {"As 4p": 59, "Sr 4d": 21, "Pd 4d": 12, "As 4s": 3, "the rest": 5}, "states_at_the_fermi_level_per_eV_per_atom_of_its_element": {"Sr 4d": 0.26, "Pd 4d": 0.29, "As 4s": 0.025, "As 4p": 0.48}}, "structure": {"cell": {"a": 8.796, "b": 9.317, "c": 14.305}, "sites": [["Sr", "8f", 0.25, 0.25, 0.25], ["Sr", "8g", 0.2428, 0, 0], ["Pd", "8i", 0, 0, 0.3235], ["As", "8i", 0, 0, 0.1537], ["As", "16m", 0, 0.2234, 0.4152]], "relaxed_in": "r²SCAN+rVV10", "starting_structure": "a calculated one from the Alexandria database"}, "ground_state": {"method": "r²SCAN+rVV10", "program": "our DFT code", "energy_above_hull_meV_per_atom": 75, "magnetic_order": "none"}, "notes_on_the_results": {"notes": ["Within 1.5 eV of the Fermi level the density of states, per eV and atom and averaged over about 0.1 eV, is highest (0.73) at −1.25 eV. Within 1.5 eV of the Fermi level it is lowest (0.16) at +1.05 eV."]}, "run_times": {"this_property": ["Our DFT code, r²SCAN+rVV10 single point with density of states, 2 runs (12 atoms, 6×6×6 k-mesh, 11×11×11 k-mesh for the density of states): 44 to 49 s each on 16 vCPUs.", "Of these, the runs added for the analysis of the shells (methods run: r²SCAN+rVV10) used 13 vCPU-minutes.", "Of these, the runs added for the analysis of the Fermi level (methods run: r²SCAN+rVV10) used 12 vCPU-minutes.", "A calculation may also rest on runs that weren't added for it."]}}